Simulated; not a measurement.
{"formula": "CaZnF4", "space_group": "I4_1/a", "property": "point defect", "of": {"defect": "Zn on Ca's site"}, "method": {"name": "DD-RSH-CAM supercell at one k-point, with the atoms held where r²SCAN left them after a search in PBEsol, and corrected for its size", "program": "VASP 6.6.1, with our DFT code for the band gap and the permittivities, and pydefect 0.10.1 for the correction", "known_error": "This sort of defect wasn't checked systematically, but donors' levels deeper than 0.1 eV were 0.4 eV from measured ones on average, and anion vacancies' 0.2 eV."}, "notes": ["Charges from +2 to −2 were calculated, in a supercell of 60 atoms whose images lie 10.0 Å apart. There, at one mean-value k-point, away from Γ, VASP relaxed 19 defect structures with PBEsol, and then, with r²SCAN, the best at each charge that the defect held. A relaxation stops, often at its first step in the second functional, once it is predicted to gain under 4 meV more in the first or 8 meV in the second, and that gain is counted. One that runs out of steps may have up to 50 meV left. The size correction (after Kumagai and Oba) uses a static permittivity of 10.9 to 13.0 by axis.", "An electron that might trap itself beside it wasn't sought. Only the nearest neighbours are listed, so longer bonds may be left out.", "In our tests on seven alkali halides, DD-RSH-CAM's gap was within 0.45 eV of the measured one in five, and 0.8 and 1.3 eV too wide in the two fluorides. So this gap may be too wide, and levels may lie nearer one edge or both than is given.", "The remaining notes are on the crystal's structure and ground state.", "The gap of a halide in r²SCAN is typically 25 to 35% too narrow, by our tests."], "caution": "Some of these results are doubtful; see the notes after them.", "values": {"host_band_gap_eV": 11.87, "stable_charges": null, "transition_levels": [{"charges": "+1/0", "above_valence_band_eV": 3.52, "below_conduction_band_eV": 8.35}, {"charges": "0/-2", "above_valence_band_eV": null, "below_conduction_band_eV": null}]}, "structure": {"origin_choice": 2, "cell": {"a": 5.256, "c": 10.988}, "sites": [["Ca", "4a", 0, 0.25, 0.125], ["Zn", "4b", 0, 0.25, 0.625], ["F", "16f", 0.1795, 0.0095, 0.2857]], "relaxed_in": "r²SCAN", "starting_structure": "a measured one from the Crystallography Open Database"}, "ground_state": {"method": "r²SCAN", "program": "our DFT code", "energy_above_hull_meV_per_atom": 13, "magnetic_order": "none"}, "notes_on_the_results": {"notes": ["VASP then ran DD-RSH-CAM on five of the defect's structures and on the perfect cell, with the atoms held. Those are the states that were stable in r²SCAN or might become so, and the hybrid hasn't tested any other charge. The valence-band top is the perfect cell's highest level, moved by r²SCAN's step from its k-point to the true top, and the gap of 11.9 eV is DD-RSH-CAM's by our DFT code. DD-RSH-CAM's share of exact exchange falls from 100% at short range to 44% at long range, which is the inverse of the crystal's electronic permittivity, and is half way between at 0.3 Å.", "The study in r²SCAN has these doubts. At a charge of −2, but for the move of the conduction-band bottom to HSE06's, electrons are bound hardly more deeply than in the perfect crystal, if at all, and may lie on the host. So that charge isn't counted. By this method a hole also traps itself in the perfect crystal, by 1.55 eV, so no more than the rest of its depth binds it to the defect. Whether a charge more negative than 0 is stable isn't known, since that turns on an energy that this method can't give. The hybrid ran only on its structures, so a level beside a charge of −2 isn't settled here either.", "As the Fermi level rises through the gap, the defect's charge seems to go from +1 to 0, then −2. (+1/0) lies 3.52 eV above the valence-band top and 8.35 eV below the conduction-band bottom. (0/−2) isn't settled, and came out 10.08 eV above the valence-band top and 1.79 eV below the conduction-band bottom. It takes more than one electron at once (negative U), and there the charge −1 lies 0.56 eV higher.", "Counting from the valence-band top, the study from r²SCAN's energies, in HSE06's gap of 7.8 eV, has (+1/0) at 1.89 eV; (0/−2) at 6.82 eV. That puts (+1/0) 5.86 eV and (0/−2) 0.94 eV below HSE06's conduction-band bottom. That study's energy at a charge of +1 isn't plain r²SCAN's, whose self-interaction tends to spread a carrier. The trapped hole's energy is taken from its orbital, as calculated in the same structure without that carrier. Not all of that study's levels are settled.", "At a charge of 0, it has 8 F at 2.09 to 2.38 Å, where Ca had 8 F at 2.32 to 2.37 Å. At a charge of +1, with one unpaired electron and 98% of the atoms' spin on two F, it has 6 F at 2.03 to 2.17 Å, where Ca had 8 F at 2.32 to 2.37 Å (of which 2 F are now 2.73 to 3.31 Å away), and lies 0.3 Å off the site, and one F atom has moved 0.9 Å away from the defect's site. At a charge of −2, it has 8 F at 2.69 to 2.74 Å, where Ca had 8 F at 2.32 to 2.37 Å.", "At a charge of +1, DD-RSH-CAM leaves a force of 0.8 eV/Å, net of any in the perfect cell, on an atom, so that state might gain up to some tenths of an eV by relaxing. With self-interaction taken out, the study in r²SCAN traps a hole 1.89 eV from the valence-band top, at a charge of +1. Methods can differ by half an eV or more on such a carrier, even on one structure.", "The remaining notes are on the crystal's structure and ground state.", "Learned potentials relaxed some other structures of this formula and put them higher, and DFT didn't calculate them, so one may still be lower."]}, "run_times": {"this_property": ["Our DFT code, r²SCAN DFPT permittivity and Born charges with their ground state (12 atoms, 75 k-points, further k-points of its own for the field's response): 8 s on 16 vCPUs (AMD EPYC).", "Our DFT code, RPA@r²SCAN dielectric matrix at one q-point with its ground state (12 atoms, 9 k-points, 633 empty bands, 150 eV screening cutoff): 13 s on 16 vCPUs (AMD EPYC).", "Our DFT code, DD-RSH-CAM single point (12 atoms, 32 k-points): 18 s on 16 vCPUs (AMD EPYC).", "Our DFT code, r²SCAN single point (12 atoms, 75 k-points): 7 s on 4 vCPUs (AMD EPYC).", "Our DFT code, HSE06 single point (12 atoms, 32 k-points): 13 s on 16 vCPUs (AMD EPYC).", "Our DFT code, r²SCAN single point with band energies (12 atoms, 128 k-points, bands at 4 k-points): 6 s on 4 vCPUs (AMD EPYC).", "Our DFT code, r²SCAN DFPT Γ-point phonons, permittivity and Born charges with their ground state (12 atoms, 75 k-points, further k-points of its own for the field's response): 14 s on 16 vCPUs (AMD EPYC).", "pydefect, finite-size charge corrections, 30 runs: 2 to 4 s each on 4 vCPUs (Intel Xeon), summing to 71 s.", "Its runs, timed or not, include those on the perfect crystal, and the semilocal search for the defect's structures."]}}